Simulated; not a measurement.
{"formula": "Rb3Pr2PmO6", "space_group": "C2/m", "property": "effective masses", "method": {"name": "r²SCAN without spin–orbit coupling or phonons, as the bare bands' conductivity masses, averaged over each edge's carriers at 300 K", "program": "Our DFT code and BoltzTraP2 26.3.1"}, "notes": ["A carrier's mass is the harmonic mean over directions.", "The distance to the next band is the least at one k-point, among the states within 0.1 eV of the edge.", "Real 4f levels, which are left out, can lie within the gap, and then take the place of a band edge.", "Coordinates of k are in the reciprocal axes of the conventional cell.", "The remaining notes are on the crystal's structure and ground state.", "Pr and Pm are calculated as trivalent, with their 4f electrons held in the core, so those moments and levels are left out. Their PAW files are pslibrary's, regenerated with an added f projector that was set by agreement with VASP.", "Pr's filled 4f level can really lie above the anions' bands, and narrow the gap greatly.", "The gap in r²SCAN is usually too narrow, unless a real 4f level lies inside it."], "caution": "Some of these results are doubtful; see the notes after them.", "values": {"electron_mass_mₑ": 0.62, "electron_masses_by_direction_mₑ": {"at 4° from [10−1]": 0.63, "across that direction": 0.62}, "electron_density_of_states_mass_mₑ": 1.4, "effective_density_of_conduction_states_at_300_K_per_cm3": 3.9e+19, "conduction_bottom_at": "zone-boundary point k = (0, 1, 0)", "distance_to_the_next_conduction_band_eV": 0.72, "hole_mass_mₑ": 3.4, "hole_masses_by_direction_mₑ": {"at 12° from a": 2.6, "along b": 3.1, "at 12° from the normal to the ab plane": 5.5}, "hole_density_of_states_mass_mₑ": 11, "effective_density_of_valence_states_at_300_K_per_cm3": 9.7e+20, "valence_top_at": "Γ", "distance_to_the_next_valence_band_eV": 0.0}, "structure": {"cell": {"a": 6.341, "b": 10.982, "c": 6.896, "beta": 107.84}, "sites": [["Rb", "2a", 0, 0, 0], ["Rb", "4g", 0, 0.334, 0], ["Pr", "4h", 0, 0.1667, 0.5], ["Pm", "2d", 0, 0.5, 0.5], ["O", "4i", 0.2324, 0, 0.683], ["O", "8j", 0.2253, 0.3357, 0.683]], "relaxed_in": "r²SCAN", "starting_structure": "a calculated one from the Alexandria database"}, "ground_state": {"method": "r²SCAN", "program": "our DFT code", "energy_above_hull_meV_per_atom": 1, "magnetic_order_without_4f_moments": "none"}, "notes_on_the_results": {"notes": ["Two bands meet at the valence top, to within 5 meV.", "A check of the slopes at some points suggests that the interpolation makes the holes about 8% too heavy."], "on_the_method": {"known_error": "We have no test on bands as narrow as its holes', whose masses depend strongly on the functional, and whose real carriers often hop as small polarons."}}, "run_times": {"this_property": ["Our DFT code, r²SCAN single point with band energies, 5 runs (12 atoms, 45 k-points): from 6 s (bands at 77 k-points) to 19 s (bands at 320 k-points) on 16 vCPUs, summing to 67 s.", "BoltzTraP2, band interpolation and Boltzmann transport (12 atoms, 10 bands, 595 irreducible k-points): 10 s on 4 vCPUs (AMD EPYC).", "Together these used 19 vCPU-minutes."]}}